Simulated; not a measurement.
{"formula": "Ti2Pd2Zn", "space_group": "P4/mbm", "property": "orbital make-up of the electronic states", "method": {"name": "r²SCAN, with Löwdin's projections of the states", "program": "our DFT code", "known_error": "In our tests on 61 crystals, our DFT code and VASP agreed within 0.05 eV on a centre and 1 point on a share nine times in ten, but another choice of orbitals often changes a share by 10 to 60% of itself, and typically moves a centre by 0.1 eV, or by 0.3 for an early metal's d and 0.7 for a metal's p."}, "notes": ["Our DFT code projects the states on free atoms' orbitals, made orthogonal by Löwdin's method, and our own script averages over energy, so counts and shares are approximate.", "A shell's centre is the mean energy of the middle 80% of its filled states, over all its element's atoms, and its marks are the means around their 10% and 90% points. Its count includes its share of the bonds, so a formally empty shell has one too.", "In our tests against measurement (in arXiv:1505.05245 and arXiv:2007.11150), r²SCAN put the d states of Zn and Cd 1.6 to 3.2 eV too high.", "Energies are from the Fermi level, and states are counted down to −12 eV, or −17 for Ti 3d and Zn 3d. A shell may have gaps between its marks, so its centre is a mean and needn't be a level. Weight in a distant band can pull a mark far out, and the centre too.", "Densities of states are of both spins, and are converged to about 5%, except beside narrow peaks and in dips. Those at the Fermi level are averaged over about 0.1 eV, so beside a steep edge they take in its tail.", "The rest of the states lies in shells that aren't named, such as most elements' outer s, or in no orbital, as between the atoms. Most metals' empty p shells aren't projected on, so their neighbours' counts and shares take in part of that weight."], "structure": {"cell": {"a": 7.219, "c": 3.063}, "sites": [["Ti", "4g", 0.1701, 0.6701, 0], ["Pd", "4h", 0.3683, 0.8683, 0.5], ["Zn", "2b", 0, 0, 0.5]], "relaxed_in": "r²SCAN", "starting_structure": "a calculated one from the Alexandria database"}, "values": {"filled_shells": {"Ti 3d": {"electrons_per_atom": 2.9, "centre_eV": -1.99, "lower_mark_eV": -5.1, "upper_mark_eV": -0.2}, "Pd 4d": {"electrons_per_atom": 9.2, "centre_eV": -4.19, "lower_mark_eV": -5.4, "upper_mark_eV": -2.9}, "Zn 3d": {"electrons_per_atom": 10.0, "centre_eV": -7.11, "lower_mark_eV": -7.2, "upper_mark_eV": -6.8}}, "states_at_the_fermi_level_per_eV_per_atom": 0.52, "mean_states_per_eV_per_atom_in_ranges_from_the_fermi_level": {"−1.5 to 0 eV": 0.63, "−0.3 to 0 eV": 0.78, "0 to 0.3 eV": 0.58, "0 to 1.5 eV": 1.12}, "shares_at_the_fermi_level_percent": {"Ti 3d": 69, "Pd 4d": 9, "the rest": 21}, "states_at_the_fermi_level_per_eV_per_atom_of_its_element": {"Ti 3d": 0.91, "Pd 4d": 0.12, "Zn 3d": 0.009}}, "ground_state": {"method": "r²SCAN", "program": "our DFT code", "energy_above_hull_meV_per_atom": 112, "magnetic_order": "none"}, "notes_on_the_results": {"notes": ["Within 1.5 eV of the Fermi level the density of states, per eV and atom and averaged over about 0.1 eV, is highest (2.11) at +1.40 eV. Within 1.5 eV of the Fermi level it is lowest (0.37) at −1.40 eV."]}, "run_times": {"this_property": ["Our DFT code, r²SCAN single point with density of states (10 atoms, 300 k-points, 1,701-point k-mesh for the density of states): 36 s on 16 vCPUs (Intel Xeon)."]}}